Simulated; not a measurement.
{"formula": "CaYCuSe3", "space_group": "P2_1/m", "property": "band gap under pressure", "method": {"name": "r²SCAN, from cells of slightly less and more volume with the shape and atoms relaxed, at 0 K", "program": "dft", "known_error": "In our tests of r²SCAN on nine mostly stiff crystals without moments, the gap's dE/d ln V was on average 1.0 eV from the measured one and its dE/dP 7 meV per GPa, though a soft crystal's error per GPa can be many times that."}, "notes": ["The remaining notes are on the crystal's structure and ground state.", "r²SCAN puts Cu's and Ag's filled d levels too high, so such a compound's gap is typically 0.6 to 1.1 eV too narrow, and can close."], "caution": "The crystal's structure or ground state is in some doubt; see the notes after the results.", "values": {"gap_slope_with_pressure_meV_per_GPa": -28.4, "gap_slope_with_log_volume_eV": 1.5, "least_direct_gap_slope_with_log_volume_eV": 1.1, "hydrostatic_bulk_modulus_GPa": 53.0}, "structure": {"cell": {"a": 8.256, "b": 3.987, "c": 8.957, "beta": 102.48}, "sites": [["Ca", "2e", 0.1859, 0.25, 0.2442], ["Y", "2e", 0.6741, 0.25, 0.1715], ["Cu", "2e", 0.0792, 0.25, 0.5801], ["Se", "2e", 0.0904, 0.25, 0.8587], ["Se", "2e", 0.5759, 0.25, 0.8383], ["Se", "2e", 0.7695, 0.25, 0.4923]], "relaxed_in": "r²SCAN", "starting_structure": "a calculated one from the Alexandria database"}, "ground_state": {"method": "r²SCAN", "program": "dft", "energy_above_hull_meV_per_atom": 6, "band_gap_eV": 0.82, "magnetic_order": "none"}, "notes_on_the_results": {"notes": ["With 2% less and more volume (steps of 0.02 in ln V), and the shape and atoms relaxed, the pressure changes by +1.11 and −1.01 GPa, which is a bulk modulus of 53.0 GPa. Each 1% of volume changes a by 0.33%, b by 0.24% and c by 0.43%, and the angles too.", "The r²SCAN gap changes by −30 meV when squeezed and by +30 meV when stretched, so dE/d ln V is 1.50 eV and dE/dP is −28.4 meV per GPa.", "The least direct gap changes by −25 meV when squeezed and by +19 meV when stretched, so its dE/d ln V is 1.10 eV and its dE/dP is −20.7 meV per GPa.", "The remaining notes are on the crystal's structure and ground state.", "The crystal lies 6 meV per atom above another structure of this formula, one from OQMD in space group Pnma."]}, "run_times": {"this_property": ["r²SCAN relaxation in a fixed cell, 9 runs (12 atoms, 150 k-points): from 11 s (1 step) to 83 s (3 steps) on 16 vCPUs (AMD EPYC), summing to 4.2 min.", "r²SCAN single point with band energies, 3 runs (12 atoms, 80 k-points): from 10 s to 13 s (both of those: bands at 46 k-points) on 16 vCPUs (AMD EPYC), summing to 33 s.", "Together these used 76 vCPU-minutes."]}}